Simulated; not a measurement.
{"formula": "ZnAu2(CN)4", "space_group": "C2/c", "property": "surface energy and band edges", "of": {"face": "(1 1 -2)", "terminations": ["ZnC, with C at 0.13 Å beneath it as cut", "Au, with Zn at 0.18 Å beneath it as cut"]}, "method": {"name": "r²SCAN on a slab", "program": "dft"}, "notes": ["The slab's two sides differ, so its energy and stress are their means, and any pair of numbers is in the order of the terminations.", "The slab is bare and stoichiometric. A learned potential (PET-OMat) chose its cut.", "The values leave out spin–orbit coupling.", "The remaining notes are on the crystal's structure and ground state.", "A real form can lie above another if it is made at high pressure or temperature. DFT can also misrank two forms, as r²SCAN puts rutile above anatase, and hcp Co above bcc.", "The gap in r²SCAN is typically 20 to 30% too narrow, by our tests.", "With spin–orbit coupling a gap in r²SCAN is usually too narrow, so it needn't be nearer the real one than the gap without."], "caution": "Some of these results are doubtful; see the notes after them.", "values": {"mean_surface_energy_J_per_m2": null, "ionisation_energy_eV": null, "electron_affinity_eV": null}, "structure": {"cell": {"a": 9.993, "b": 10.683, "c": 15.686, "beta": 98.73}, "sites": [["Zn", "8f", 0.228, 0.4676, 0.2432], ["Au", "4a", 0, 0, 0], ["Au", "4c", 0.25, 0.25, 0], ["Au", "8f", 0.079, 0.3025, 0.5095], ["C", "8f", 0.0081, 0.3781, 0.0995], ["C", "8f", 0.0881, 0.0051, 0.3956], ["C", "8f", 0.1613, 0.2257, 0.6192], ["C", "8f", 0.2247, 0.3428, 0.8898], ["N", "8f", 0.0685, 0.4202, 0.1618], ["N", "8f", 0.1428, 0.0042, 0.3357], ["N", "8f", 0.2069, 0.1722, 0.681], ["N", "8f", 0.2131, 0.4003, 0.8266]], "relaxed_in": "r²SCAN", "starting_structure": "a measured one from the Crystallography Open Database", "slab": {"atoms": 176, "thickness_A": 22.5, "surface_cell": {"a": 7.31, "b": 20.31, "gamma": 97.4}}}, "ground_state": {"method": "r²SCAN", "program": "dft", "energy_above_hull_meV_per_atom": 281, "magnetic_order": "none"}, "notes_on_the_results": {"notes": ["As cut, the slab has an electric field inside, from a polar cut or from charge that passes between its sides, and it wasn't relaxed. Another termination of this face needn't have one. Such a field tilts a slab's levels, and makes its energy depend on its thickness. So its figures are unreliable, and none is given as a value.", "The cut breaks 3.4 Au–C (1.97 Å) and 1.4 Zn–N (1.95 to 1.96 Å) bonds per nm², for the two new faces together.", "The remaining notes are on the crystal's structure and ground state.", "Another structure of this formula, one from the Materials Project in space group P6_422, lies 8 meV per atom below the crystal.", "The ground state's band edges weren't searched for again with spin–orbit coupling, so its gap with that may be too wide."], "on_the_method": {"known_error": "None applies, since it gives no value."}}, "run_times": {"this_property": ["The learned potential PET-OMat, first guess at the structure, which DFT may not use (44 atoms): 16 s on 4 vCPUs (AMD EPYC).", "The learned potential PET-OMat, screening and relaxations of candidate slabs, 7 runs: from 7 s (at most 128 atoms) to 16 min (at most 200 atoms, 9 faces) on 16 vCPUs, summing to 37 min.", "r²SCAN single point, 23 runs: from 14 s (44 atoms, 18 k-points) to 28 min (132 atoms, 32 k-points, cell with vacuum) on 16 vCPUs (Intel Xeon), summing to 2.4 h.", "r²SCAN relaxation in a fixed cell (88 atoms, 9 k-points, cell with vacuum, 29 steps): 7.0 min on 16 vCPUs (Intel Xeon).", "r²SCAN single point with band energies (44 atoms, 12 k-points, bands at 1 k-point): 21 s on 16 vCPUs (Intel Xeon).", "r²SCAN single point with band energies (44 atoms, 9 k-points, bands at 1 k-point): 29 s on 4 vCPUs (Intel Xeon).", "HSE06 single point with band energies (44 atoms, 9 k-points, bands at 2 k-points): 34 s on 32 vCPUs (Intel Xeon).", "Together these used 51 vCPU-hours.", "These runs were for 7 cuts of its faces together."]}}